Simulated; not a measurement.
{"material": "AlN with La on 33.3% of the cation sites, as a (0001) film at +1% biaxial strain", "series": ["AlN with 16 X on cation sites, in a cell of 48 formula units, as a film at +1% strain: the element X changes", "AlN with n La on cation sites, in a cell of 48 formula units, as a film at +1% strain: the number n changes", "AlN with 16 La on cation sites, in a cell of 48 formula units, as a film: the strain changes"], "method": "Plane-wave PAW DFT in our DFT code, with static nuclei, in a neutral periodic cell of 48 formula units, Al32La16N48. Structures were searched with the learned potential PET-MAD, which also proposed the steps, and relaxed on r²SCAN+rVV10's forces at the k-point (¼, ¼, ¼). Values in r²SCAN, PBEsol and LDA are each relaxed again in that functional, on its own lattice, and HSE06's are single points on the r²SCAN+rVV10 structures. Energies, gaps and charges are taken on four k-points that include Γ, after a search for lower electronic states, which also tries spin in the main method, and in the others if the gap is narrow. A gap is between the last filled and the first empty level there, a defect's included. The smooth cutoff is centred at 570 eV, or 510 eV in HSE06. The film is a bulk cell with no surfaces, whose plane is held at this strain from the same composition's stress-free wurtzite phase (positive is tensile). Its height is free. The cations are in one fixed quasi-random arrangement. Coordinations are Hoppe's effective ones, with their weighted bond lengths. The dopants' and vacancies' sites aren't searched again in the reversed state, so it can differ in energy.", "known_errors": ["The checks against measurements give mean differences, for r²SCAN+rVV10 unless another method is named. Our marks were set beforehand. A value's is in brackets, and changes between compositions or stresses have to be within 50% of their size, with 80% going the right way.", "The polarisation, against the remanent one of AlScN, AlBN, AlYN, AlGdN, GaScN and ZnMgO films: 7% off on 15 values (mark 10%); the changes are 37% off; 6 of 6 go the right way. This met our marks.", "The steepest slope of a uniform reversal's energy against its polarisation, in stress-free cells, against alloy films' coercive fields: 4.0 times as large on 9 values (mark 50%). This missed our marks. In clamped AlScN it's 6 times. Films switch by nuclei and moving walls.", "That slope's relative changes, against those of coercive fields: the changes are 39% off; 12 of 14 go the right way. This met our marks.", "Barriers have no measured values. Other dopants weren't checked, nor the effects of vacancies.", "VASP's r²SCAN+rVV10 differs by 1% on 6 barriers (of 228 meV per formula unit on average).", "In undoped crystals, on 24 barriers (of 409 meV per formula unit on average), the differences from the RPA are 3% for r²SCAN+rVV10, 4% for r²SCAN, 8% for PBEsol, 4% for LDA and 2% for HSE06.", "The free path is searched twice, the second time harder, and the lower sound one is kept. ", "Our DFT code warns that the Berry phases' mesh is coarse, but 2×2×4 k-points changed 7 polarisations by 0.2% at most.", "Another quasi-random arrangement of the dopants changed 12 uniform barriers by 4% on average, and 19 meV per formula unit at most."], "starting_state": {"r²SCAN+rVV10": {"a_A": 3.411, "c_A": 5.355, "c_over_a": 1.57, "mean_u": 0.3867, "least_and_most_buckling_of_a_column_A": [0.18, 0.87], "volume_per_cation_site_A3": 26.98, "by_element": {"Al": {"coordination": 3.9, "bond_A": 1.937, "bader_charge_e": 2.47}, "La": {"coordination": 4.0, "bond_A": 2.379, "bader_charge_e": 1.8}, "N": {"coordination": 3.0, "bond_A": 1.962, "bader_charge_e": -2.25}}, "mean_stress_in_the_plane_GPa": 2.2}, "gap_eV": {"r²SCAN+rVV10": 2.1, "HSE06": 2.86}}, "uniform_reversal": {"by the layered hexagonal structure": {"motion": "Each buckled layer flattens, and buckles the other way.", "no_band_to_a_reversed_state": "In r²SCAN+rVV10 the reversed state had 1 of its 24 columns turn back. It ended with a mean buckling of 0.59 Å the reversed way, 0 columns flat, and its atoms 0.40 Å rms sideways from their sites."}}, "run_times": ["one route's r²SCAN+rVV10 relaxations and elastic bands in our DFT code, with starts and steps from PET-MAD (96 atoms): 989 s on 8 vCPUs (Intel Xeon).", "r²SCAN+rVV10 single points in our DFT code, with a search for lower electronic states and Bader charges (96 atoms): 232 s on 8 vCPUs (AMD EPYC).", "the phases, bands and saddle relaxed again in r²SCAN, in our DFT code, with steps from PET-MAD (96 atoms): 138 s on 8 vCPUs (AMD EPYC).", "r²SCAN single points in our DFT code, with a search for lower electronic states (96 atoms): 67 s on 8 vCPUs (Intel Xeon).", "the phases, bands and saddle relaxed again in PBEsol, in our DFT code, with steps from PET-MAD (96 atoms): 333 s on 8 vCPUs (Intel Xeon).", "PBEsol single points in our DFT code, with a search for lower electronic states (96 atoms): 18 s on 8 vCPUs (AMD EPYC).", "the phases, bands and saddle relaxed again in LDA, in our DFT code, with steps from PET-MAD (96 atoms): 311 s on 8 vCPUs (Intel Xeon).", "LDA single points in our DFT code, with a search for lower electronic states (96 atoms): 21 s on 8 vCPUs (AMD EPYC).", "HSE06 single points in our DFT code, with a search for lower electronic states (96 atoms): 276 s on 16 vCPUs (Intel Xeon)."]}